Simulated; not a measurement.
{"reaction": "[Ga(H₂O)₆]³⁺ + NH₂OH ⇌ [Ga(NH₂OH)(H₂O)₅]³⁺ + H₂O", "what": "Binding of NH₂OH, to give Ga(III) with 1 × hydroxylamine, at a net charge of +3", "ligand": {"name": "hydroxylamine", "as_a_neutral_molecule": "NH₂OH", "SMILES_without_its_movable_protons,_and_with_its_donors_numbered": "[NH2:1][O-:2]"}, "about": "An equilibrium in water at 25 °C and infinite dilution, of the sort that decides what wet etches, cleans and polishes dissolve and keep in solution. A complex here has one central atom, and is given in its lowest form found, with whatever number of bound waters that has. Ions and ligands are crossed to fill series, so many of these species would really precipitate, polymerise or react further, or form too slowly to be seen, and none of that is considered.", "series": ["Binding of NH₂OH, to give M(III) with 1 × hydroxylamine, at a net charge of +3", "Binding of L, with a charge of 0, to give Ga(III) with 1 × L, at a net charge of +3", "Binding of NH₂OH, to give Ga(III) with n × hydroxylamine, at a net charge of +3"], "method": {"solvent": "There are two models of the water, both inside a continuum. The fuller one gives each solute 12 explicit outer waters, beyond any that are bound to its centre. The other has no outer waters. The continuum has no hydrogen bonds, and hydrates small or highly charged ions too weakly, so without outer waters a reaction that neutralises charge is often too favourable by many powers of ten.", "structures": "The learned potential OrbMol-v2, with a cheap continuum and corrections from DFT, searched the number of bound waters, the donors, the protons' places, the shape and the conformation. The lowest forms were then relaxed in B3LYP-D4 by PySCF, in C-PCM water with SMD's radii, with def2-SVP on H to F, def2-TZVP on heavier atoms (less the main groups' f functions), and diffuse functions on N, chalcogens and halogens. They were ranked by their free energy in ωB97M-V, the main method, less 8 kJ/mol for each bound water, which is our estimate of its gain from outer waters. The lowest was given outer waters, as were any close second and any likely form with one or two more bound waters, which may last only among outer ones. The lowest of those was then taken, by that method and the potential's vibrations, or by DFT's own where those were in doubt. It's used in every method. The model with no outer waters uses the form from which that cluster was begun, which needn't be its own lowest. Except under its clusters, a species is described below as it is with no outer waters.", "outer_waters": "The learned potential searched about 250 arrangements of the outer waters on that form, and B3LYP-D4 relaxed the whole of the likeliest cluster in which the solute keeps its protons and ligands. Its vibrations are from one-sided differences of DFT's forces, less the potential's estimate of their anharmonic error. A solute X has the chemical potential of X(H₂O)₁₂, less that of (H₂O)₁₂ at a twelfth of the liquid's concentration. One minimum so stands for the liquid's many arrangements. Bound waters may come off as it relaxes, which leaves more than 12 outer ones, and those further ones are subtracted at water's own chemical potential. The solute's conformation isn't searched again among the waters, so it may keep an inner hydrogen bond that they would really open. A free ligand, or an ion with only water's ligands, usually has the mean of two or three independent searches. Any CCSD(T) value with outer waters is ωB97M-V's, plus what CCSD(T) changes in the reaction without them, in which each proton is for this counted as H₃O⁺ less H₂O. There is none if a species has another form among the waters.", "free_energies": "All methods share the terms for nuclear motion: a rigid rotor with B3LYP-D4's unscaled harmonic vibrations, from differences of its forces, with Grimme's free-rotor entropy for modes under about 100 cm⁻¹. Small imaginary wavenumbers, which waters' nearly free turns often give, count as real. The terms include the spin's multiplicity and the symmetry number, which for a complex and its clusters is that of its donors on the nearest ideal polyhedron, halved if it's chiral and its ligand isn't. A linear complex has the whole molecule's, if that is larger. Other forms, conformers and orbital degeneracy aren't counted. Solutes are at 1 mol/L, and water is the pure liquid.", "energies": "Final energies are single points by PySCF, in the def2-TZVPD basis with density fitting, in SMD's continuum of water at 25 °C, with SMD18's radii for Br and I and at least 2 Å for each metal. Elements past Kr have def2's scalar-relativistic core potentials, and there is no other relativity, no spin–orbit coupling and no counterpoise correction. The second continuum is C-PCM, with 1.2 times the van der Waals radii (1.32 Å for H, and at least 2.4 Å for metals) and no surface tensions. The values in a vacuum are on the same structures. There most ions with two or more negative charges don't bind their last electrons, which only the basis holds in. CCSD(T) is a composite estimate of its basis limit in a vacuum, with ωB97M-V's solvation energy added: Hartree–Fock in quadruple zeta, MP2's correlation extrapolated from triple and quadruple zeta (both by PySCF), and Psi4's DLPNO-CCSD(T) less its local MP2 in triple zeta, with its normal cut-offs, but for a tight one on pairs and looser ones on triples. The bases are jun-cc-pV(n+d)Z for H, B to F and Al to Cl, cc-pwCVnZ for the d block, and aug-cc-pwCVnZ less its highest diffuse shell for the heavier p block, with core potentials from Cu on. The d block's outer cores and the heavier p block's d shells are correlated, and other cores are frozen. On 14 small reactions of ours, the local approximation was 0.014 eV (0.6% of their mean size) from canonical CCSD(T) on average, and at most 0.04 eV (3%), and bound every complex a little too weakly.", "water": "With outer waters, a water molecule's chemical potential is the step from (H₂O)₁₂ to (H₂O)₁₃, by the means of about 16 searches of each. Without them, it's that of one molecule in the continuum, at 55.34 mol/L.", "properties": "Charges, spins and Wiberg's bond orders are of ωB97M-V's orbitals in SMD, in intrinsic atomic orbitals that are built on the free atoms' Hartree–Fock orbitals. The frontier levels are that calculation's too, where the lowest empty one is often a diffuse state, and the dipole is about the centre of mass.", "tests": "Of 464 species that were searched again with twice the starts, 13 came out over 14 kJ/mol lower with outer waters, which is 2.5 powers of ten in a constant, and 13 as much higher. The largest fall was 25 kJ/mol. Of 925 searches of outer waters on ions that had several, 1 ended over 25 kJ/mol above their middle one, or the lower of two. Such a stray is left out, but wouldn't be noticed in a complex with a ligand, which nearly always has only one. In 189 reactions with no outer waters, ωB97M-V/def2-QZVPPD was 2.9 kJ/mol from the main method on average (4.2% of their free energies' mean size). In 189 reactions with no outer waters, ωB97M-V by Psi4 was 0.9 kJ/mol from the main method on average (1.3% of their free energies' mean size).", "runs": "The runs below include those on rival forms, whose warnings needn't apply to the forms that are used."}, "results": [{"model": "with 12 outer waters", "equation": "[Ga(H₂O)₆]³⁺ + NH₂OH ⇌ [Ga(NH₂OH)(H₂O)₅]³⁺ + H₂O", "known_error": "Against 553 binding constants that were measured, or follow from measured constants, ωB97M-V's values with 12 outer waters were 2.5 powers of ten off on average (50% of their mean size), with a mean error of +1.8. The other methods' average misses were: PBE0-D3(BJ) 3.3, r²SCAN-D4 2.9, CCSD(T) 2.5 (on 131). Between like-charged cases that differ only in the ion or the ligand, the 2741 changes were off by 67% of their measured mean size, and 92% of the 1754 of a power of ten or more had the right sign. Within one oxidation state, the 2708 changes were off by 67% of their measured mean size, and 92% of the 1736 of a power of ten or more had the right sign. The check of ωB97M-V, whose marks were 2 powers of ten, 50% and 85%, was missed. For the 270 with a ligand that we class, like this one, as binding by one donor, the mean error was +0.3, with a standard deviation of 1.9. For the 7 with this ion, the mean error was +3.3, with a standard deviation of 3.2. Too few have this case's charges or this ligand to give an error for those.", "scatter": "Independent searches of one solute's outer waters scatter by about 6 kJ/mol, which here is a standard deviation of about 1.3 in the value.", "log₁₀ K of binding": {"ωB97M-V": 2.8, "PBE0-D3(BJ)": 3.7, "r²SCAN-D4": 3.0, "CCSD(T)": 3.2}, "agreement": "The 4 methods agree in sign, and span 0.9, or 32% of ωB97M-V's value. They share the structures and the model of the water, whose errors aren't in that spread."}, {"model": "with no outer waters", "equation": "[Ga(H₂O)₆]³⁺ + NH₂OH ⇌ [Ga(NH₂OH)(H₂O)₅]³⁺ + H₂O", "known_error": "Against 553 binding constants that were measured, or follow from measured constants, ωB97M-V's values with no outer waters were 9.3 powers of ten off on average (185% of their mean size), with a mean error of +9.3. The other methods' average misses were: PBE0-D3(BJ) 10.0, r²SCAN-D4 10.1, LC-ωPBE-D3(BJ) 10.4, CCSD(T) 9.1 (on 188). Between like-charged cases that differ only in the ion or the ligand, the 2741 changes were off by 121% of their measured mean size, and 93% of the 1754 of a power of ten or more had the right sign. Within one oxidation state, the 2708 changes were off by 120% of their measured mean size, and 93% of the 1736 of a power of ten or more had the right sign. The check of ωB97M-V, whose marks were 2 powers of ten, 50% and 85%, was missed. For the 270 with a ligand that we class, like this one, as binding by one donor, the mean error was +6.9, with a standard deviation of 5.1. For the 7 with this ion, the mean error was +16.2, with a standard deviation of 8.6. Too few have this case's charges or this ligand to give an error for those.", "log₁₀ K of binding": {"ωB97M-V": 5.6, "PBE0-D3(BJ)": 6.3, "r²SCAN-D4": 6.4, "LC-ωPBE-D3(BJ)": 6.3, "CCSD(T)": 5.9}, "agreement": "The 5 methods agree in sign, and span 0.8, or 14% of ωB97M-V's value. They share the structures and the model of the water, whose errors aren't in that spread.", "in_another_continuum": {"ωB97M-V in C-PCM": 7.7}}], "free_energy's_parts_kJ_per_mol": {"ωB97M-V energy in a vacuum": -135.1, "ωB97M-V SMD solvation": 87.7, "B3LYP-D4 nuclear motion, with spin and symmetry": 15.7, "total with no outer waters": -31.7, "ωB97M-V change to the model with outer waters": 15.7, "total with 12 outer waters": -16.0}, "species": [{"species": "[Ga(H₂O)₆]³⁺", "spin": "singlet", "coordination_number": 6, "shape": "octahedral", "bonds_to_the_centre": [{"donor": "H₂O", "B3LYP-D4_lengths_Å": [1.991, 1.992, 1.993, 1.997, 1.997, 1.997], "ωB97M-V_bond_orders": [0.4, 0.4, 0.4, 0.41, 0.41, 0.41]}], "ωB97M-V_charges_e": {"Ga": 1.45, "H₂O, on average": 0.26}, "most_positive_proton": {"on": "O", "ωB97M-V_charge_e": 0.459, "B3LYP-D4_bond_length_Å": 0.974}, "ωB97M-V_levels_eV": {"highest filled": -13.334, "lowest empty": 0.024}, "ωB97M-V_dipole_D": 5.44, "ωB97M-V_SMD_solvation_energy_kJ_per_mol": -2002.0, "CCSD_T1_diagnostic": 0.0099, "B3LYP-D4_zero_point_energy_kJ_per_mol": 399.4, "symmetry_number": 24, "searched": {"relaxations by the learned potential": 264, "constitutions ranked by DFT": 7, "forms that DFT began to relax": 4}, "its_clusters_with_outer_waters": [{"hydrogen_bonds_given_to_the_outer_waters": 12, "hydrogen_bonds_taken_from_them": 1, "ωB97M-V_charge_on_them_e": 1.03, "B3LYP-D4_bonds_to_the_centre_Å": {"H₂O": [1.981, 1.985, 1.989, 1.994, 2.031, 2.034]}, "ωB97M-V_chemical_potential_less_that_with_no_outer_waters_kJ_per_mol": -91.6}, {"hydrogen_bonds_given_to_the_outer_waters": 12, "hydrogen_bonds_taken_from_them": 2, "ωB97M-V_charge_on_them_e": 1.04, "B3LYP-D4_bonds_to_the_centre_Å": {"H₂O": [1.981, 1.982, 1.991, 1.997, 2.013, 2.026]}, "ωB97M-V_chemical_potential_less_that_with_no_outer_waters_kJ_per_mol": -92.7}, {"hydrogen_bonds_given_to_the_outer_waters": 12, "hydrogen_bonds_taken_from_them": 1, "ωB97M-V_charge_on_them_e": 1.04, "B3LYP-D4_bonds_to_the_centre_Å": {"H₂O": [1.988, 1.988, 1.991, 1.993, 2.008, 2.031]}, "ωB97M-V_chemical_potential_less_that_with_no_outer_waters_kJ_per_mol": -103.5}]}, {"species": "NH₂OH", "spin": "singlet", "the_ligands'_movable_protons_are_on": {"O on N": 1}, "most_positive_proton": {"on": "O", "ωB97M-V_charge_e": 0.421, "B3LYP-D4_bond_length_Å": 0.969}, "ωB97M-V_most_negative_donor's_charge_e": -0.55, "ωB97M-V_levels_eV": {"highest filled": -10.035, "lowest empty": 1.509}, "ωB97M-V_dipole_D": 0.78, "ωB97M-V_SMD_solvation_energy_kJ_per_mol": -21.9, "CCSD_T1_diagnostic": 0.0104, "B3LYP-D4_zero_point_energy_kJ_per_mol": 104.1, "symmetry_number": 1, "searched": {"relaxations by the learned potential": 132, "constitutions ranked by DFT": 2, "forms that DFT began to relax": 3}, "its_clusters_with_outer_waters": [{"hydrogen_bonds_given_to_the_outer_waters": 2, "hydrogen_bonds_taken_from_them": 2, "ωB97M-V_charge_on_them_e": -0.06, "ωB97M-V_chemical_potential_less_that_with_no_outer_waters_kJ_per_mol": 6.5}, {"hydrogen_bonds_given_to_the_outer_waters": 2, "hydrogen_bonds_taken_from_them": 2, "ωB97M-V_charge_on_them_e": -0.05, "ωB97M-V_chemical_potential_less_that_with_no_outer_waters_kJ_per_mol": 9.8}, {"hydrogen_bonds_given_to_the_outer_waters": 1, "hydrogen_bonds_taken_from_them": 2, "ωB97M-V_charge_on_them_e": -0.06, "ωB97M-V_chemical_potential_less_that_with_no_outer_waters_kJ_per_mol": 15.2}]}, {"species": "[Ga(NH₂OH)(H₂O)₅]³⁺", "spin": "singlet", "coordination_number": 6, "shape": "octahedral", "opposite_each_other": ["H₂O and H₂O", "H₂O and H₂O", "H₂O and O on N of NH₂OH"], "bonds_to_the_centre": [{"donor": "O on N of NH₂OH", "B3LYP-D4_lengths_Å": [1.917], "ωB97M-V_bond_orders": [0.54]}, {"donor": "H₂O", "B3LYP-D4_lengths_Å": [2.009, 2.011, 2.012, 2.023, 2.027], "ωB97M-V_bond_orders": [0.39, 0.39, 0.39, 0.38, 0.38]}], "ωB97M-V_charges_e": {"Ga": 1.4, "NH₂OH": 0.35, "H₂O, on average": 0.25}, "the_ligands'_movable_protons_are_on": {"amine N": 1}, "most_positive_proton": {"on": "O", "ωB97M-V_charge_e": 0.457, "B3LYP-D4_bond_length_Å": 0.974}, "ωB97M-V_levels_eV": {"highest filled": -11.622, "lowest empty": 0.106}, "ωB97M-V_dipole_D": 4.79, "ωB97M-V_SMD_solvation_energy_kJ_per_mol": -1905.3, "CCSD_T1_diagnostic": 0.0104, "B3LYP-D4_zero_point_energy_kJ_per_mol": 449.8, "symmetry_number": 4, "searched": {"relaxations by the learned potential": 528, "constitutions ranked by DFT": 27, "forms that DFT began to relax": 8}, "B3LYP-D4_harmonic_wavenumbers_cm⁻¹": "20 82 104 114 119 132 147 154 176 182 190 195 196 212 219 231 296 331 347 404 408 430 467 477 481 494 503 526 712 721 749 758 765 1086 1195 1215 1540 1569 1581 1589 1592 1594 1597 1609 3348 3422 3454 3707 3710 3712 3713 3717 3778 3783 3783 3784 3785", "B3LYP-D4_atoms_Å": "Ga 0.000 0.000 0.000; N -1.535 2.119 1.101; O -0.843 1.722 -0.033; H -1.880 3.080 0.957; H -2.349 1.510 1.288; O 0.691 0.302 1.881; O -0.777 -0.430 -1.804; O -1.609 -0.864 0.870; O 1.691 0.795 -0.736; O 0.946 -1.770 -0.132; H -0.932 2.117 1.941; H 1.608 0.622 1.955; H 0.591 -0.423 2.524; H -1.184 0.317 -2.278; H -0.199 -0.887 -2.441; H -1.462 -1.457 1.629; H -2.227 -1.320 0.271; H 2.153 0.291 -1.431; H 1.626 1.715 -1.050; H 1.723 -1.884 0.445; H 0.391 -2.562 -0.013", "its_clusters_with_outer_waters": [{"hydrogen_bonds_given_to_the_outer_waters": 11, "hydrogen_bonds_taken_from_them": 3, "ωB97M-V_charge_on_them_e": 0.85, "B3LYP-D4_bonds_to_the_centre_Å": {"O on N of NH₂OH": [1.984], "H₂O": [1.975, 1.987, 2.009, 2.022, 2.027]}, "ωB97M-V_chemical_potential_less_that_with_no_outer_waters_kJ_per_mol": -78.7}], "the_first_cluster's_B3LYP-D4_atoms_Å": "Ga 0.000 0.000 0.000; N -1.717 1.901 1.303; O -0.982 1.719 0.139; H -2.182 2.845 1.253; H -2.433 1.163 1.402; O 0.566 0.246 1.925; O -0.752 -0.239 -1.824; O -1.620 -0.962 0.749; O 1.660 0.959 -0.599; O 1.021 -1.675 -0.230; H -1.101 1.859 2.131; H 1.548 0.304 2.047; H 0.201 -0.462 2.533; H -1.175 0.568 -2.228; H -0.231 -0.733 -2.515; H -1.433 -1.393 1.627; H -2.024 -1.646 0.151; H 2.064 0.588 -1.448; H 1.539 1.943 -0.712; H 1.701 -1.966 0.440; H 0.603 -2.470 -0.661; O -1.894 2.097 -2.421; H -1.783 2.197 -1.449; H -2.851 2.047 -2.568; O 3.232 0.386 1.697; H 3.840 1.013 2.117; H 3.030 0.737 0.805; O 0.917 3.518 -0.709; H 0.109 3.138 -0.296; H 1.311 4.087 -0.029; O 2.888 -2.315 1.546; H 3.204 -1.394 1.705; H 3.646 -2.801 1.187; O 2.675 -0.042 -2.798; H 3.516 -0.497 -2.636; H 2.048 -0.745 -3.087; O -2.675 -2.841 -0.882; H -3.196 -2.470 -1.613; H -3.267 -3.472 -0.442; O 0.648 -1.790 -3.474; H 0.422 -2.608 -2.972; H 0.352 -1.932 -4.385; O -2.091 -1.390 5.471; H -3.053 -1.357 5.348; H -1.879 -0.572 5.948; O -0.145 -3.620 -1.598; H -1.101 -3.491 -1.388; H 0.049 -4.559 -1.456; O 1.204 -3.615 3.324; H 1.862 -3.203 2.717; H 0.993 -4.472 2.924; O -0.710 -1.710 3.128; H -1.204 -1.590 3.975; H -0.090 -2.476 3.243; O -2.746 4.439 0.946; H -2.898 4.604 0.001; H -3.595 4.639 1.370"}], "run_times": ["a search by a learned potential (OrbMol-v2, with a cheap continuum), with single points by B3LYP-D4 in C-PCM water in PySCF, 4 runs (3 to 24 atoms): 18 to 345 s each on 8 vCPUs (AMD EPYC).", "relaxation of the likeliest forms by B3LYP-D4 in C-PCM water, in PySCF, 2 runs (19 to 21 atoms): 287 to 441 s each on 8 vCPUs (AMD EPYC, Intel Xeon).", "a search by a learned potential (OrbMol-v2, with a cheap continuum), with single points and forces by B3LYP-D4 in C-PCM water in PySCF, 3 runs (21 to 22 atoms): 124 to 482 s each on 8 vCPUs (AMD EPYC, Intel Xeon).", "relaxation of the likeliest forms by B3LYP-D4 in C-PCM water, in PySCF, 2 runs (3 to 5 atoms): 17 to 33 s each on 4 vCPUs (AMD EPYC).", "vibrations by B3LYP-D4 in C-PCM water, in PySCF, 2 runs (3 to 5 atoms): 5 to 11 s each on 4 vCPUs (AMD EPYC).", "def2-TZVPD single points in PySCF, in four functionals in SMD water, and in ωB97M-V also in C-PCM and a vacuum, 10 runs (3 to 21 atoms): 11 to 408 s each on 4 vCPUs (AMD EPYC, Intel Xeon).", "vibrations by B3LYP-D4 in C-PCM water, in PySCF, 2 runs (19 to 21 atoms): 291 to 354 s each on 16 vCPUs (AMD EPYC, Intel Xeon).", "a search of outer waters by a learned potential (OrbMol-v2, with a cheap continuum), 7 runs (41 to 57 atoms): 557 to 1,112 s each on 32 vCPUs (AMD EPYC, Intel Xeon).", "relaxation with outer waters by B3LYP-D4 in C-PCM water, in PySCF, 7 runs (41 to 57 atoms): 406 to 1,029 s each on 16 vCPUs (AMD EPYC, Intel Xeon).", "vibrations with outer waters by B3LYP-D4 in C-PCM water, in PySCF, 11 runs (41 to 57 atoms): 809 to 2,842 s each on 32 vCPUs (AMD EPYC, Intel Xeon).", "def2-TZVPD single points in PySCF, in three functionals in SMD water, 3 runs (55 atoms): 912 to 1,044 s each on 16 vCPUs (AMD EPYC).", "def2-TZVPD single points in PySCF, in three functionals in SMD water, 3 runs (41 atoms): 702 to 901 s each on 8 vCPUs (AMD EPYC, Intel Xeon).", "def2-TZVPD single points in PySCF, in three functionals in SMD water (57 atoms): 778 s on 32 vCPUs (AMD EPYC)."]}